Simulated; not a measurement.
{"material": "amorphous Sm₀.₇Sr₀.₃O₁.₃₅ on 4H-SiC", "family": "amorphous insulators on GaN and silicon carbide", "design": {"channel": "4H-SiC", "host": "Sm", "guest": "Sr", "share": 0.3, "nitrogen": 0}, "what": "one periodic stack of amorphous Sm₀.₇Sr₀.₃O₁.₃₅ and 4H-SiC(0001), with two interfaces", "formula": "Sm26Sr11C120H24O62Si120", "method": "Quenched from the melt with the learned potential PET-MAD, and partly relaxed in r²SCAN (our DFT code) with the channel's inner planes held. The barriers use this stack's line-up, HSE06 edges for the channel, and dielectric-dependent PBE0 edges for the vibrating glass. The channel is two mirrored halves, whose backs are capped with hydrogen and face each other across a gap.", "check_against_measurements": {"summary": "Barriers for holes were compared with 18 photoemission values from three groups, mostly of simple oxides on GaN. A change of insulator within one group's values was 0.63 eV off, against 1.03 eV for predicting no change, but among the metal oxides alone it was hardly better than predicting no change. Barriers for electrons failed the same check (1.6 eV off, no better than no change), and oxynitrides, the interface's own dipole and the other properties are unchecked.", "properties": {"barrier for holes": {"bar": "missed, with an error in a change of 0.63 eV, where 0.5 was allowed and predicting no change gives 1.03", "least_change_taken_as_resolved": "0.65 eV"}}, "failed": {"barrier for electrons": "an error in a change of 1.63 eV, against a bar of 0.50 and 1.60 for predicting no change"}}, "known_limit": "Against 12 measured cases on GaN and SiC, ten of this method's conduction edges were within about 0.8 eV, as often high as low. MgO's was about 3 eV too low, and that of an oxide of Al and Ti 1.5 eV too high. So a change in the barrier for electrons between insulators was no better than predicting none. Where our DFT code holds a lanthanide's 4f shell in the core, it uses pslibrary's PAW files with an added f projector. That projector was set by agreement with VASP, so a repeat in VASP isn't wholly independent.", "caveats": ["The learned potential treated Sm as Y. DFT has Sm with its 4f shell in the core, so the edges leave out any 4f levels.", "By our own rule, a cell is partly crystallised if its cations' strongest Bragg peak is over half a perfect crystal's. Glassy ones have 0.15 to 0.4 of it, and some lie between.", "The hybrid's gaps of these glasses can miss those of real films by about 2 eV either way. Silica's is 9.9 eV against a measured 8.9 (Afanas'ev and Stesmans, 2000), and MgO's barriers on GaN are 2.3 eV for holes and 0.1 for electrons, against a measured 1.2 and 2.8 (Supardan and colleagues, 2019)."], "quench_ps": 13.8, "partly_crystallised": false, "strongest_bragg_peak_of_the_cations": 0.29, "barriers_ev": {"electrons": 0.261, "holes": 1.587}, "r2scan_gap_at_one_k_point_ev": 1.565, "largest_force_left_ev_angstrom": 0.205, "structure_from_learned_potential": {"lattice_angstrom": [[9.228, 5.328, 0.0], [-9.228, 5.328, 0.0], [0.0, 0.0, 46.718]], "sites_fractional": [["Si", 0.0053, 0.5031, 0.5879], ["Si", 0.17, 0.8355, 0.5872], ["Si", 0.0032, 0.0049, 0.5864], ["Si", 0.1678, 0.3357, 0.5867], ["Si", 0.3382, 0.6683, 0.5863], ["Si", 0.3343, 0.1684, 0.5874], ["Si", 0.4994, 0.4995, 0.587], ["Si", 0.6692, 0.8354, 0.5871], ["Si", 0.5055, 0.0018, 0.588], ["Si", 0.6673, 0.3346, 0.5838], ["Si", 0.8393, 0.672, 0.5897], ["Si", 0.8356, 0.169, 0.5885], ["C", 0.1692, 0.6687, 0.5732], ["C", 0.3378, 0.0026, 0.5741], ["C", 0.1705, 0.1695, 0.5727], ["C", 0.3355, 0.5011, 0.5725], ["C", 0.5038, 0.8368, 0.573], ["C", 0.5002, 0.3335, 0.5729], ["C", 0.6699, 0.6673, 0.5744], ["C", 0.8349, 0.0031, 0.5734], ["C", 0.669, 0.1675, 0.5733], ["C", 0.8369, 0.504, 0.5743], ["C", 0.0027, 0.8353, 0.5737], ["C", 0.9998, 0.3348, 0.5737], ["Si", 0.1668, 0.6668, 0.533], ["Si", 0.3339, 0.0002, 0.5333], ["Si", 0.1674, 0.1671, 0.5328], ["Si", 0.3337, 0.5002, 0.5327], ["Si", 0.5006, 0.8341, 0.5329], ["Si", 0.4995, 0.3331, 0.5325], ["Si", 0.6675, 0.667, 0.5335], ["Si", 0.8335, 0.0008, 0.5331], ["Si", 0.667, 0.1664, 0.5328], ["Si", 0.8341, 0.5011, 0.5332], ["Si", 0.0, 0.8332, 0.5333], ["Si", 0.9998, 0.3334, 0.5333], ["C", 0.1667, 0.5, 0.5193], ["C", 0.3333, 0.8333, 0.5193], ["C", 0.1667, 1.0, 0.5193], ["C", 0.3333, 0.3333, 0.5193], ["C", 0.5, 0.6667, 0.5193], ["C", 0.5, 0.1667, 0.5193], ["C", 0.6667, 0.5, 0.5193], ["C", 0.8333, 0.8333, 0.5193], ["C", 0.6667, 1.0, 0.5193], ["C", 0.8333, 0.3333, 0.5193], ["C", 0.0, 0.6667, 0.5193], ["C", 0.0, 0.1667, 0.5193], ["Si", 0.1667, 0.5, 0.4788], ["Si", 0.3333, 0.8333, 0.4788], ["Si", 0.1667, 1.0, 0.4788], ["Si", 0.3333, 0.3333, 0.4788], ["Si", 0.5, 0.6667, 0.4788], ["Si", 0.5, 0.1667, 0.4788], ["Si", 0.6667, 0.5, 0.4788], ["Si", 0.8333, 0.8333, 0.4788], ["Si", 0.6667, 1.0, 0.4788], ["Si", 0.8333, 0.3333, 0.4788], ["Si", 0.0, 0.6667, 0.4788], ["Si", 0.0, 0.1667, 0.4788], ["C", 0.1667, 0.6667, 0.4653], ["C", 0.3333, 0.0, 0.4653], ["C", 0.1667, 0.1667, 0.4653], ["C", 0.3333, 0.5, 0.4653], ["C", 0.5, 0.8333, 0.4653], ["C", 0.5, 0.3333, 0.4653], ["C", 0.6667, 0.6667, 0.4653], ["C", 0.8333, 0.0, 0.4653], ["C", 0.6667, 0.1667, 0.4653], ["C", 0.8333, 0.5, 0.4653], ["C", 0.0, 0.8333, 0.4653], ["C", 0.0, 0.3333, 0.4653], ["Si", 0.1667, 0.6667, 0.4249], ["Si", 0.3333, 0.0, 0.4249], ["Si", 0.1667, 0.1667, 0.4249], ["Si", 0.3333, 0.5, 0.4249], ["Si", 0.5, 0.8333, 0.4249], ["Si", 0.5, 0.3333, 0.4249], ["Si", 0.6667, 0.6667, 0.4249], ["Si", 0.8333, 0.0, 0.4249], ["Si", 0.6667, 0.1667, 0.4249], ["Si", 0.8333, 0.5, 0.4249], ["Si", 0.0, 0.8333, 0.4249], ["Si", 0.0, 0.3333, 0.4249], ["C", 1.0, 0.5, 0.4115], ["C", 0.1667, 0.8333, 0.4115], ["C", 0.0, 0.0, 0.4115], ["C", 0.1667, 0.3333, 0.4115], ["C", 0.3333, 0.6667, 0.4115], ["C", 0.3333, 0.1667, 0.4115], ["C", 0.5, 0.5, 0.4115], ["C", 0.6667, 0.8333, 0.4115], ["C", 0.5, 1.0, 0.4115], ["C", 0.6667, 0.3333, 0.4115], ["C", 0.8333, 0.6667, 0.4115], ["C", 0.8333, 0.1667, 0.4115], ["Si", 1.0, 0.5, 0.371], ["Si", 0.1667, 0.8333, 0.371], ["Si", 0.0, 0.0, 0.371], ["Si", 0.1667, 0.3333, 0.371], ["Si", 0.3333, 0.6667, 0.371], ["Si", 0.3333, 0.1667, 0.371], ["Si", 0.5, 0.5, 0.371], ["Si", 0.6667, 0.8333, 0.371], ["Si", 0.5, 1.0, 0.371], ["Si", 0.6667, 0.3333, 0.371], ["Si", 0.8333, 0.6667, 0.371], ["Si", 0.8333, 0.1667, 0.371], ["C", 0.1667, 0.6667, 0.3575], ["C", 0.3333, 0.0, 0.3575], ["C", 0.1667, 0.1667, 0.3575], ["C", 0.3333, 0.5, 0.3575], ["C", 0.5, 0.8333, 0.3575], ["C", 0.5, 0.3333, 0.3575], ["C", 0.6667, 0.6667, 0.3575], ["C", 0.8333, 0.0, 0.3575], ["C", 0.6667, 0.1667, 0.3575], ["C", 0.8333, 0.5, 0.3575], ["C", 0.0, 0.8333, 0.3575], ["C", 0.0, 0.3333, 0.3575], ["H", 0.1667, 0.6667, 0.3346], ["H", 0.3333, 0.0, 0.3346], ["H", 0.1667, 0.1667, 0.3346], ["H", 0.3333, 0.5, 0.3346], ["H", 0.5, 0.8333, 0.3346], ["H", 0.5, 0.3333, 0.3346], ["H", 0.6667, 0.6667, 0.3346], ["H", 0.8333, 0.0, 0.3346], ["H", 0.6667, 0.1667, 0.3346], ["H", 0.8333, 0.5, 0.3346], ["H", 0.0, 0.8333, 0.3346], ["H", 0.0, 0.3333, 0.3346], ["Si", 0.9967, 0.5029, 0.9973], ["Si", 0.1649, 0.836, 0.9966], ["Si", 0.9984, 0.0108, 0.9986], ["Si", 0.1687, 0.3341, 0.0093], ["Si", 0.328, 0.6674, 0.9986], ["Si", 0.3351, 0.1644, 0.9977], ["Si", 0.4989, 0.4995, 0.9981], ["Si", 0.6632, 0.8328, 0.998], ["Si", 0.4994, 0.9983, 0.9973], ["Si", 0.6662, 0.3335, 0.0081], ["Si", 0.8287, 0.6675, 0.9979], ["Si", 0.8281, 0.163, 0.9994], ["C", 0.1617, 0.6671, 0.0122], ["C", 0.3336, 0.9999, 0.0121], ["C", 0.1711, 0.1677, 0.014], ["C", 0.3351, 0.5028, 0.0137], ["C", 0.4974, 0.8327, 0.0126], ["C", 0.4983, 0.3334, 0.0129], ["C", 0.6627, 0.6656, 0.0125], ["C", 0.8286, 0.9994, 0.0135], ["C", 0.6646, 0.1656, 0.0137], ["C", 0.8328, 0.502, 0.0135], ["C", 0.9974, 0.8373, 0.0113], ["C", 0.999, 0.3337, 0.0124], ["Si", 0.1659, 0.6677, 0.0528], ["Si", 0.333, 0.9991, 0.0527], ["Si", 0.1673, 0.1651, 0.0546], ["Si", 0.335, 0.5021, 0.0546], ["Si", 0.4992, 0.8334, 0.053], ["Si", 0.4991, 0.3333, 0.0543], ["Si", 0.6664, 0.6673, 0.053], ["Si", 0.8319, 0.9987, 0.0535], ["Si", 0.6656, 0.1648, 0.0545], ["Si", 0.8345, 0.502, 0.0543], ["Si", 0.9993, 0.8342, 0.0524], ["Si", 0.9993, 0.3337, 0.0542], ["C", 0.1667, 0.5, 0.0673], ["C", 0.3333, 0.8333, 0.0673], ["C", 0.1667, 1.0, 0.0673], ["C", 0.3333, 0.3333, 0.0673], ["C", 0.5, 0.6667, 0.0673], ["C", 0.5, 0.1667, 0.0673], ["C", 0.6667, 0.5, 0.0673], ["C", 0.8333, 0.8333, 0.0673], ["C", 0.6667, 1.0, 0.0673], ["C", 0.8333, 0.3333, 0.0673], ["C", 0.0, 0.6667, 0.0673], ["C", 0.0, 0.1667, 0.0673], ["Si", 0.1667, 0.5, 0.1078], ["Si", 0.3333, 0.8333, 0.1078], ["Si", 0.1667, 1.0, 0.1078], ["Si", 0.3333, 0.3333, 0.1078], ["Si", 0.5, 0.6667, 0.1078], ["Si", 0.5, 0.1667, 0.1078], ["Si", 0.6667, 0.5, 0.1078], ["Si", 0.8333, 0.8333, 0.1078], ["Si", 0.6667, 1.0, 0.1078], ["Si", 0.8333, 0.3333, 0.1078], ["Si", 0.0, 0.6667, 0.1078], ["Si", 0.0, 0.1667, 0.1078], ["C", 0.1667, 0.6667, 0.1213], ["C", 0.3333, 0.0, 0.1213], ["C", 0.1667, 0.1667, 0.1213], ["C", 0.3333, 0.5, 0.1213], ["C", 0.5, 0.8333, 0.1213], ["C", 0.5, 0.3333, 0.1213], ["C", 0.6667, 0.6667, 0.1213], ["C", 0.8333, 0.0, 0.1213], ["C", 0.6667, 0.1667, 0.1213], ["C", 0.8333, 0.5, 0.1213], ["C", 0.0, 0.8333, 0.1213], ["C", 0.0, 0.3333, 0.1213], ["Si", 0.1667, 0.6667, 0.1617], ["Si", 0.3333, 0.0, 0.1617], ["Si", 0.1667, 0.1667, 0.1617], ["Si", 0.3333, 0.5, 0.1617], ["Si", 0.5, 0.8333, 0.1617], ["Si", 0.5, 0.3333, 0.1617], ["Si", 0.6667, 0.6667, 0.1617], ["Si", 0.8333, 0.0, 0.1617], ["Si", 0.6667, 0.1667, 0.1617], ["Si", 0.8333, 0.5, 0.1617], ["Si", 0.0, 0.8333, 0.1617], ["Si", 0.0, 0.3333, 0.1617], ["C", 1.0, 0.5, 0.175], ["C", 0.1667, 0.8333, 0.175], ["C", 0.0, 0.0, 0.175], ["C", 0.1667, 0.3333, 0.175], ["C", 0.3333, 0.6667, 0.175], ["C", 0.3333, 0.1667, 0.175], ["C", 0.5, 0.5, 0.175], ["C", 0.6667, 0.8333, 0.175], ["C", 0.5, 1.0, 0.175], ["C", 0.6667, 0.3333, 0.175], ["C", 0.8333, 0.6667, 0.175], ["C", 0.8333, 0.1667, 0.175], ["Si", 1.0, 0.5, 0.2156], ["Si", 0.1667, 0.8333, 0.2156], ["Si", 0.0, 0.0, 0.2156], ["Si", 0.1667, 0.3333, 0.2156], ["Si", 0.3333, 0.6667, 0.2156], ["Si", 0.3333, 0.1667, 0.2156], ["Si", 0.5, 0.5, 0.2156], ["Si", 0.6667, 0.8333, 0.2156], ["Si", 0.5, 1.0, 0.2156], ["Si", 0.6667, 0.3333, 0.2156], ["Si", 0.8333, 0.6667, 0.2156], ["Si", 0.8333, 0.1667, 0.2156], ["C", 0.1667, 0.6667, 0.2291], ["C", 0.3333, 0.0, 0.2291], ["C", 0.1667, 0.1667, 0.2291], ["C", 0.3333, 0.5, 0.2291], ["C", 0.5, 0.8333, 0.2291], ["C", 0.5, 0.3333, 0.2291], ["C", 0.6667, 0.6667, 0.2291], ["C", 0.8333, 0.0, 0.2291], ["C", 0.6667, 0.1667, 0.2291], ["C", 0.8333, 0.5, 0.2291], ["C", 0.0, 0.8333, 0.2291], ["C", 0.0, 0.3333, 0.2291], ["H", 0.1667, 0.6667, 0.252], ["H", 0.3333, 0.0, 0.252], ["H", 0.1667, 0.1667, 0.252], ["H", 0.3333, 0.5, 0.252], ["H", 0.5, 0.8333, 0.252], ["H", 0.5, 0.3333, 0.252], ["H", 0.6667, 0.6667, 0.252], ["H", 0.8333, 0.0, 0.252], ["H", 0.6667, 0.1667, 0.252], ["H", 0.8333, 0.5, 0.252], ["H", 0.0, 0.8333, 0.252], ["H", 0.0, 0.3333, 0.252], ["Sm", 0.8804, 0.8206, 0.8052], ["O", 0.8211, 0.1685, 0.6234], ["Sr", 0.1072, 0.8283, 0.8617], ["O", 0.0097, 0.0565, 0.9657], ["O", 0.0644, 0.2825, 0.7938], ["Sm", 0.4783, 0.6587, 0.9344], ["O", 0.4783, 0.2609, 0.7465], ["O", 0.5051, 0.8415, 0.9033], ["O", 0.949, 0.9579, 0.8457], ["Sm", 0.6998, 0.9896, 0.6551], ["O", 0.5194, 0.0115, 0.6234], ["O", 0.7045, 0.2432, 0.8355], ["O", 0.4989, 0.6538, 0.8481], ["Sr", 0.6545, 0.6518, 0.6538], ["O", 0.8255, 0.8885, 0.6765], ["O", 0.1693, 0.8448, 0.9624], ["Sr", 0.5424, 0.1589, 0.7928], ["Sm", 0.5396, 0.8087, 0.766], ["Sm", 0.6369, 0.2067, 0.7201], ["O", 0.7557, 0.6429, 0.8324], ["O", 0.1787, 0.8415, 0.6223], ["O", 0.0093, 0.3755, 0.7364], ["O", 0.4906, 0.4814, 0.6213], ["Sm", 0.8916, 0.1607, 0.7654], ["Sm", 0.0003, 0.1085, 0.8836], ["O", 0.8877, 0.2029, 0.9063], ["O", 0.1711, 0.8349, 0.6772], ["O", 0.5491, 0.5453, 0.9017], ["Sr", 0.9705, 0.3949, 0.8318], ["O", 0.3778, 0.9944, 0.8648], ["O", 0.0141, 0.1076, 0.7336], ["Sm", 0.2971, 0.5064, 0.8735], ["Sm", 0.0184, 0.9096, 0.6564], ["O", 0.7935, 0.1868, 0.6856], ["Sm", 0.5778, 0.4904, 0.7345], ["O", 0.8504, 0.6781, 0.6247], ["Sm", 0.1985, 0.6556, 0.6512], ["O", 0.0711, 0.5748, 0.7859], ["O", 0.4794, 0.4753, 0.6859], ["Sm", 0.3377, 0.8832, 0.7144], ["O", 0.5499, 0.2636, 0.9087], ["Sm", 0.7118, 0.0148, 0.9293], ["O", 0.2214, 0.6553, 0.8581], ["Sm", 0.3843, 0.312, 0.9253], ["Sm", 0.0309, 0.264, 0.6997], ["O", 0.5478, 0.9927, 0.741], ["O", 0.3208, 0.6489, 0.9647], ["O", 0.4419, 0.1043, 0.6925], ["Sm", 0.2581, 0.1576, 0.7254], ["O", 0.4297, 0.8785, 0.8025], ["Sr", 0.1727, 0.1628, 0.8208], ["Sm", 0.4384, 0.8354, 0.853], ["O", 0.7581, 0.2716, 0.7652], ["O", 0.4421, 0.572, 0.7817], ["Sm", 0.309, 0.3377, 0.6517], ["Sm", 0.5345, 0.2217, 0.8629], ["O", 0.1675, 0.3373, 0.6207], ["O", 0.6601, 0.8305, 0.9631], ["O", 0.9035, 0.6865, 0.8942], ["O", 0.8164, 0.9115, 0.9049], ["O", 0.3435, 0.1734, 0.9634], ["O", 0.1858, 0.4654, 0.6763], ["Sm", 0.2092, 0.4736, 0.7664], ["O", 0.4842, 0.4852, 0.9637], ["Sr", 0.8019, 0.3645, 0.6498], ["O", 0.009, 0.5105, 0.6228], ["O", 0.1105, 0.8922, 0.8083], ["O", 0.0077, 0.0136, 0.6205], ["O", 0.7901, 0.6323, 0.7644], ["O", 0.3443, 0.6708, 0.6204], ["O", 0.4179, 0.7946, 0.6785], ["Sr", 0.3587, 0.9823, 0.9269], ["O", 0.8193, 0.651, 0.9639], ["Sr", 0.0521, 0.3272, 0.9445], ["O", 0.3074, 0.6966, 0.743], ["Sm", 0.7308, 0.7189, 0.8773], ["O", 0.7476, 0.4493, 0.7141], ["Sm", 0.8922, 0.4947, 0.7535], ["O", 0.8185, 0.1671, 0.9655], ["O", 0.1886, 0.1064, 0.9038], ["O", 0.6687, 0.8379, 0.6217], ["Sm", 0.537, 0.5244, 0.8174], ["Sm", 0.3818, 0.5978, 0.7043], ["O", 0.1321, 0.3106, 0.8551], ["Sr", 0.9797, 0.8647, 0.936], ["O", 0.5199, 0.0064, 0.9631], ["Sm", 0.2167, 0.8087, 0.7823], ["O", 0.4387, 0.2953, 0.8275], ["O", 0.2074, 0.9369, 0.7442], ["O", 0.7803, 0.9239, 0.7775], ["O", 0.5924, 0.708, 0.7282], ["O", 0.2891, 0.3863, 0.7317], ["Sm", 0.3566, 0.0152, 0.6504], ["O", 0.974, 0.4855, 0.9634], ["Sr", 0.8551, 0.8476, 0.7292], ["Sr", 0.7903, 0.48, 0.9272], ["O", 0.1694, 0.1418, 0.6799], ["O", 0.3394, 0.1724, 0.6228], ["O", 0.2725, 0.444, 0.9173]]}, "structure_after_r2scan": {"lattice_angstrom": [[9.228, 5.328, 0.0], [-9.228, 5.328, 0.0], [0.0, 0.0, 46.718]], "sites_fractional": [["Si", 0.0, 0.4968, 0.587], ["Si", 0.1654, 0.8309, 0.5869], ["Si", 0.0027, 0.0037, 0.5867], ["Si", 0.1654, 0.3361, 0.5861], ["Si", 0.3378, 0.6672, 0.5861], ["Si", 0.3325, 0.1639, 0.5864], ["Si", 0.4965, 0.497, 0.5862], ["Si", 0.6674, 0.8316, 0.5869], ["Si", 0.5006, 0.9988, 0.588], ["Si", 0.6652, 0.3328, 0.5776], ["Si", 0.8338, 0.6688, 0.5887], ["Si", 0.8341, 0.1635, 0.5883], ["C", 0.1662, 0.6646, 0.5735], ["C", 0.334, 0.998, 0.5738], ["C", 0.1693, 0.1691, 0.5729], ["C", 0.3339, 0.5002, 0.5722], ["C", 0.5029, 0.8361, 0.5731], ["C", 0.4977, 0.3309, 0.5721], ["C", 0.6664, 0.664, 0.5737], ["C", 0.8337, 0.9995, 0.5734], ["C", 0.6667, 0.1654, 0.5736], ["C", 0.8338, 0.5015, 0.5737], ["C", 0.9997, 0.833, 0.5737], ["C", 0.9961, 0.3306, 0.573], ["Si", 0.1668, 0.666, 0.5331], ["Si", 0.3329, 0.9988, 0.5331], ["Si", 0.1669, 0.1668, 0.5329], ["Si", 0.3335, 0.5005, 0.5326], ["Si", 0.5002, 0.8338, 0.533], ["Si", 0.4985, 0.3328, 0.5315], ["Si", 0.6668, 0.6669, 0.5333], ["Si", 0.8338, 0.0003, 0.5332], ["Si", 0.6666, 0.1654, 0.5321], ["Si", 0.8342, 0.5013, 0.5321], ["Si", 0.9995, 0.8334, 0.5333], ["Si", 0.9995, 0.3325, 0.533], ["C", 0.1667, 0.5, 0.5193], ["C", 0.3333, 0.8333, 0.5193], ["C", 0.1667, 1.0, 0.5193], ["C", 0.3333, 0.3333, 0.5193], ["C", 0.5, 0.6667, 0.5193], ["C", 0.5, 0.1667, 0.5193], ["C", 0.6667, 0.5, 0.5193], ["C", 0.8333, 0.8333, 0.5193], ["C", 0.6667, 1.0, 0.5193], ["C", 0.8333, 0.3333, 0.5193], ["C", 0.0, 0.6667, 0.5193], ["C", 0.0, 0.1667, 0.5193], ["Si", 0.1667, 0.5, 0.4788], ["Si", 0.3333, 0.8333, 0.4788], ["Si", 0.1667, 1.0, 0.4788], ["Si", 0.3333, 0.3333, 0.4788], ["Si", 0.5, 0.6667, 0.4788], ["Si", 0.5, 0.1667, 0.4788], ["Si", 0.6667, 0.5, 0.4788], ["Si", 0.8333, 0.8333, 0.4788], ["Si", 0.6667, 1.0, 0.4788], ["Si", 0.8333, 0.3333, 0.4788], ["Si", 0.0, 0.6667, 0.4788], ["Si", 0.0, 0.1667, 0.4788], ["C", 0.1667, 0.6667, 0.4653], ["C", 0.3333, 0.0, 0.4653], ["C", 0.1667, 0.1667, 0.4653], ["C", 0.3333, 0.5, 0.4653], ["C", 0.5, 0.8333, 0.4653], ["C", 0.5, 0.3333, 0.4653], ["C", 0.6667, 0.6667, 0.4653], ["C", 0.8333, 0.0, 0.4653], ["C", 0.6667, 0.1667, 0.4653], ["C", 0.8333, 0.5, 0.4653], ["C", 0.0, 0.8333, 0.4653], ["C", 0.0, 0.3333, 0.4653], ["Si", 0.1667, 0.6667, 0.4249], ["Si", 0.3333, 0.0, 0.4249], ["Si", 0.1667, 0.1667, 0.4249], ["Si", 0.3333, 0.5, 0.4249], ["Si", 0.5, 0.8333, 0.4249], ["Si", 0.5, 0.3333, 0.4249], ["Si", 0.6667, 0.6667, 0.4249], ["Si", 0.8333, 0.0, 0.4249], ["Si", 0.6667, 0.1667, 0.4249], ["Si", 0.8333, 0.5, 0.4249], ["Si", 0.0, 0.8333, 0.4249], ["Si", 0.0, 0.3333, 0.4249], ["C", 1.0, 0.5, 0.4115], ["C", 0.1667, 0.8333, 0.4115], ["C", 0.0, 0.0, 0.4115], ["C", 0.1667, 0.3333, 0.4115], ["C", 0.3333, 0.6667, 0.4115], ["C", 0.3333, 0.1667, 0.4115], ["C", 0.5, 0.5, 0.4115], ["C", 0.6667, 0.8333, 0.4115], ["C", 0.5, 1.0, 0.4115], ["C", 0.6667, 0.3333, 0.4115], ["C", 0.8333, 0.6667, 0.4115], ["C", 0.8333, 0.1667, 0.4115], ["Si", 1.0, 0.5, 0.371], ["Si", 0.1667, 0.8333, 0.371], ["Si", 0.0, 0.0, 0.371], ["Si", 0.1667, 0.3333, 0.371], ["Si", 0.3333, 0.6667, 0.371], ["Si", 0.3333, 0.1667, 0.371], ["Si", 0.5, 0.5, 0.371], ["Si", 0.6667, 0.8333, 0.371], ["Si", 0.5, 1.0, 0.371], ["Si", 0.6667, 0.3333, 0.371], ["Si", 0.8333, 0.6667, 0.371], ["Si", 0.8333, 0.1667, 0.371], ["C", 0.1667, 0.6667, 0.3575], ["C", 0.3333, 0.0, 0.3575], ["C", 0.1667, 0.1667, 0.3575], ["C", 0.3333, 0.5, 0.3575], ["C", 0.5, 0.8333, 0.3575], ["C", 0.5, 0.3333, 0.3575], ["C", 0.6667, 0.6667, 0.3575], ["C", 0.8333, 0.0, 0.3575], ["C", 0.6667, 0.1667, 0.3575], ["C", 0.8333, 0.5, 0.3575], ["C", 0.0, 0.8333, 0.3575], ["C", 0.0, 0.3333, 0.3575], ["H", 0.1667, 0.6667, 0.3346], ["H", 0.3333, 0.0, 0.3346], ["H", 0.1667, 0.1667, 0.3346], ["H", 0.3333, 0.5, 0.3346], ["H", 0.5, 0.8333, 0.3346], ["H", 0.5, 0.3333, 0.3346], ["H", 0.6667, 0.6667, 0.3346], ["H", 0.8333, 0.0, 0.3346], ["H", 0.6667, 0.1667, 0.3346], ["H", 0.8333, 0.5, 0.3346], ["H", 0.0, 0.8333, 0.3346], ["H", 0.0, 0.3333, 0.3346], ["Si", 0.9997, 0.5048, 0.9986], ["Si", 0.1678, 0.8359, 0.9976], ["Si", 0.9987, 0.0109, 0.9986], ["Si", 0.1697, 0.3337, 0.0094], ["Si", 0.3283, 0.6658, 0.999], ["Si", 0.3359, 0.1635, 0.999], ["Si", 0.5006, 0.4997, 0.9991], ["Si", 0.6651, 0.8333, 0.9988], ["Si", 0.501, 0.9982, 0.9981], ["Si", 0.6669, 0.3333, 0.0081], ["Si", 0.8291, 0.6666, 0.9983], ["Si", 0.8316, 0.1672, 1.0], ["C", 0.1643, 0.6681, 0.013], ["C", 0.3351, 0.9995, 0.0129], ["C", 0.1708, 0.1672, 0.0142], ["C", 0.3356, 0.502, 0.014], ["C", 0.4978, 0.8315, 0.0128], ["C", 0.4994, 0.3334, 0.0135], ["C", 0.6645, 0.6664, 0.013], ["C", 0.83, 0.001, 0.0136], ["C", 0.6657, 0.1661, 0.0141], ["C", 0.8336, 0.5017, 0.0137], ["C", 0.9987, 0.8374, 0.0113], ["C", 0.0014, 0.3356, 0.0132], ["Si", 0.1665, 0.6677, 0.0531], ["Si", 0.3335, 0.999, 0.053], ["Si", 0.1672, 0.1651, 0.0547], ["Si", 0.3348, 0.5017, 0.0546], ["Si", 0.4989, 0.833, 0.053], ["Si", 0.4996, 0.3332, 0.0545], ["Si", 0.6666, 0.6672, 0.0532], ["Si", 0.8321, 0.9991, 0.0534], ["Si", 0.6656, 0.165, 0.0545], ["Si", 0.8342, 0.5016, 0.0544], ["Si", 0.9992, 0.8342, 0.0523], ["Si", 0.0, 0.3339, 0.0545], ["C", 0.1667, 0.5, 0.0673], ["C", 0.3333, 0.8333, 0.0673], ["C", 0.1667, 1.0, 0.0673], ["C", 0.3333, 0.3333, 0.0673], ["C", 0.5, 0.6667, 0.0673], ["C", 0.5, 0.1667, 0.0673], ["C", 0.6667, 0.5, 0.0673], ["C", 0.8333, 0.8333, 0.0673], ["C", 0.6667, 1.0, 0.0673], ["C", 0.8333, 0.3333, 0.0673], ["C", 0.0, 0.6667, 0.0673], ["C", 0.0, 0.1667, 0.0673], ["Si", 0.1667, 0.5, 0.1078], ["Si", 0.3333, 0.8333, 0.1078], ["Si", 0.1667, 1.0, 0.1078], ["Si", 0.3333, 0.3333, 0.1078], ["Si", 0.5, 0.6667, 0.1078], ["Si", 0.5, 0.1667, 0.1078], ["Si", 0.6667, 0.5, 0.1078], ["Si", 0.8333, 0.8333, 0.1078], ["Si", 0.6667, 1.0, 0.1078], ["Si", 0.8333, 0.3333, 0.1078], ["Si", 0.0, 0.6667, 0.1078], ["Si", 0.0, 0.1667, 0.1078], ["C", 0.1667, 0.6667, 0.1213], ["C", 0.3333, 0.0, 0.1213], ["C", 0.1667, 0.1667, 0.1213], ["C", 0.3333, 0.5, 0.1213], ["C", 0.5, 0.8333, 0.1213], ["C", 0.5, 0.3333, 0.1213], ["C", 0.6667, 0.6667, 0.1213], ["C", 0.8333, 0.0, 0.1213], ["C", 0.6667, 0.1667, 0.1213], ["C", 0.8333, 0.5, 0.1213], ["C", 0.0, 0.8333, 0.1213], ["C", 0.0, 0.3333, 0.1213], ["Si", 0.1667, 0.6667, 0.1617], ["Si", 0.3333, 0.0, 0.1617], ["Si", 0.1667, 0.1667, 0.1617], ["Si", 0.3333, 0.5, 0.1617], ["Si", 0.5, 0.8333, 0.1617], ["Si", 0.5, 0.3333, 0.1617], ["Si", 0.6667, 0.6667, 0.1617], ["Si", 0.8333, 0.0, 0.1617], ["Si", 0.6667, 0.1667, 0.1617], ["Si", 0.8333, 0.5, 0.1617], ["Si", 0.0, 0.8333, 0.1617], ["Si", 0.0, 0.3333, 0.1617], ["C", 1.0, 0.5, 0.175], ["C", 0.1667, 0.8333, 0.175], ["C", 0.0, 0.0, 0.175], ["C", 0.1667, 0.3333, 0.175], ["C", 0.3333, 0.6667, 0.175], ["C", 0.3333, 0.1667, 0.175], ["C", 0.5, 0.5, 0.175], ["C", 0.6667, 0.8333, 0.175], ["C", 0.5, 1.0, 0.175], ["C", 0.6667, 0.3333, 0.175], ["C", 0.8333, 0.6667, 0.175], ["C", 0.8333, 0.1667, 0.175], ["Si", 1.0, 0.5, 0.2156], ["Si", 0.1667, 0.8333, 0.2156], ["Si", 0.0, 0.0, 0.2156], ["Si", 0.1667, 0.3333, 0.2156], ["Si", 0.3333, 0.6667, 0.2156], ["Si", 0.3333, 0.1667, 0.2156], ["Si", 0.5, 0.5, 0.2156], ["Si", 0.6667, 0.8333, 0.2156], ["Si", 0.5, 1.0, 0.2156], ["Si", 0.6667, 0.3333, 0.2156], ["Si", 0.8333, 0.6667, 0.2156], ["Si", 0.8333, 0.1667, 0.2156], ["C", 0.1667, 0.6667, 0.2291], ["C", 0.3333, 0.0, 0.2291], ["C", 0.1667, 0.1667, 0.2291], ["C", 0.3333, 0.5, 0.2291], ["C", 0.5, 0.8333, 0.2291], ["C", 0.5, 0.3333, 0.2291], ["C", 0.6667, 0.6667, 0.2291], ["C", 0.8333, 0.0, 0.2291], ["C", 0.6667, 0.1667, 0.2291], ["C", 0.8333, 0.5, 0.2291], ["C", 0.0, 0.8333, 0.2291], ["C", 0.0, 0.3333, 0.2291], ["H", 0.1667, 0.6667, 0.252], ["H", 0.3333, 0.0, 0.252], ["H", 0.1667, 0.1667, 0.252], ["H", 0.3333, 0.5, 0.252], ["H", 0.5, 0.8333, 0.252], ["H", 0.5, 0.3333, 0.252], ["H", 0.6667, 0.6667, 0.252], ["H", 0.8333, 0.0, 0.252], ["H", 0.6667, 0.1667, 0.252], ["H", 0.8333, 0.5, 0.252], ["H", 0.0, 0.8333, 0.252], ["H", 0.0, 0.3333, 0.252], ["Sm", 0.8974, 0.8166, 0.8093], ["O", 0.813, 0.1556, 0.6229], ["Sr", 0.1168, 0.7833, 0.8631], ["O", 0.0092, 0.0543, 0.9655], ["O", 0.0443, 0.2248, 0.7947], ["Sm", 0.4841, 0.6615, 0.9341], ["O", 0.451, 0.2123, 0.7507], ["O", 0.522, 0.8508, 0.9036], ["O", 0.949, 0.9519, 0.848], ["Sm", 0.6636, 0.9555, 0.6572], ["O", 0.5129, 0.0118, 0.6235], ["O", 0.6758, 0.1512, 0.8398], ["O", 0.5494, 0.6681, 0.8433], ["Sr", 0.6401, 0.6316, 0.6537], ["O", 0.8066, 0.8648, 0.6778], ["O", 0.1758, 0.842, 0.9634], ["Sr", 0.5218, 0.1207, 0.7953], ["Sm", 0.5315, 0.7703, 0.7694], ["Sm", 0.6267, 0.1838, 0.7226], ["O", 0.8043, 0.627, 0.8369], ["O", 0.1668, 0.8299, 0.622], ["O", 0.9844, 0.3356, 0.7374], ["O", 0.485, 0.4698, 0.6203], ["Sm", 0.8651, 0.1166, 0.7654], ["Sm", 0.0227, 0.1126, 0.8861], ["O", 0.9052, 0.219, 0.9055], ["O", 0.1568, 0.8004, 0.6781], ["O", 0.5522, 0.539, 0.8997], ["Sr", 0.947, 0.3252, 0.8331], ["O", 0.3714, 0.9797, 0.868], ["O", 0.9929, 0.0659, 0.7317], ["Sm", 0.3307, 0.5061, 0.8696], ["Sm", 0.9965, 0.8757, 0.6547], ["O", 0.7731, 0.169, 0.6849], ["Sm", 0.5473, 0.4525, 0.7404], ["O", 0.8389, 0.667, 0.6238], ["Sm", 0.1819, 0.6283, 0.6501], ["O", 0.061, 0.5294, 0.7919], ["O", 0.4653, 0.4471, 0.6841], ["Sm", 0.3224, 0.8474, 0.7164], ["O", 0.5671, 0.2532, 0.9129], ["Sm", 0.7244, 0.0257, 0.9302], ["O", 0.2612, 0.6634, 0.8577], ["Sm", 0.3956, 0.3115, 0.9265], ["Sm", 0.008, 0.23, 0.6988], ["O", 0.5476, 0.9635, 0.7431], ["O", 0.3163, 0.6401, 0.9651], ["O", 0.4211, 0.0761, 0.6968], ["Sm", 0.2364, 0.1122, 0.7253], ["O", 0.4316, 0.8591, 0.8031], ["Sr", 0.1914, 0.1467, 0.8227], ["Sm", 0.4862, 0.8603, 0.8537], ["O", 0.744, 0.2471, 0.771], ["O", 0.4339, 0.5196, 0.7811], ["Sm", 0.2925, 0.3143, 0.6503], ["Sm", 0.5382, 0.2048, 0.8663], ["O", 0.1597, 0.3485, 0.6201], ["O", 0.6652, 0.8321, 0.964], ["O", 0.9214, 0.6791, 0.898], ["O", 0.8321, 0.9145, 0.9072], ["O", 0.3436, 0.1679, 0.9649], ["O", 0.1687, 0.4388, 0.6766], ["Sm", 0.1945, 0.428, 0.7687], ["O", 0.4865, 0.4853, 0.9647], ["Sr", 0.7811, 0.3286, 0.6473], ["O", 0.9867, 0.4944, 0.6218], ["O", 0.1314, 0.8877, 0.812], ["O", 0.013, 0.0162, 0.6209], ["O", 0.7415, 0.5712, 0.7743], ["O", 0.3497, 0.6743, 0.6203], ["O", 0.4247, 0.7814, 0.6782], ["Sr", 0.3613, 0.9787, 0.9281], ["O", 0.8178, 0.6476, 0.9643], ["Sr", 0.0683, 0.3484, 0.9443], ["O", 0.2944, 0.6595, 0.746], ["Sm", 0.7523, 0.7199, 0.878], ["O", 0.7343, 0.4332, 0.7192], ["Sm", 0.8797, 0.4699, 0.7584], ["O", 0.8315, 0.1849, 0.9662], ["O", 0.2116, 0.1055, 0.9054], ["O", 0.6681, 0.8252, 0.6214], ["Sm", 0.5839, 0.5118, 0.8148], ["Sm", 0.3718, 0.5696, 0.7044], ["O", 0.1482, 0.302, 0.853], ["Sr", 0.9878, 0.8587, 0.9379], ["O", 0.5248, 0.0064, 0.9641], ["Sm", 0.2091, 0.7687, 0.7861], ["O", 0.4572, 0.2823, 0.8284], ["O", 0.1661, 0.8764, 0.7457], ["O", 0.7747, 0.881, 0.7771], ["O", 0.5845, 0.6781, 0.729], ["O", 0.2705, 0.3467, 0.7308], ["Sm", 0.3381, 0.0026, 0.6524], ["O", 0.9833, 0.494, 0.9646], ["Sr", 0.8426, 0.8075, 0.7293], ["Sr", 0.8031, 0.4723, 0.9298], ["O", 0.1691, 0.1008, 0.6771], ["O", 0.3447, 0.1681, 0.6214], ["O", 0.2778, 0.4428, 0.9151]]}, "definitions": "The barrier for holes is the channel's valence edge less the insulator's, and that for electrons is the insulator's conduction edge less the channel's. By our own rule, the glass's valence edge passes over one filled level for every 20 anions, which in oxides usually puts it 0.2 to 0.7 eV under the highest, and with nitrogen can put it further. Its conduction edge passes over up to as many empty levels that are spread over fewer than ten atoms.", "run_times": ["r²SCAN and HSE06 on the channel's crystal in our DFT code (8 atoms): 8 s on 16 vCPUs (Intel Xeon).", "melt, quench and vibrations of the glass with PET-MAD, 6 runs (94 atoms): 1,532 to 1,611 s each on 4 vCPUs (AMD EPYC).", "r²SCAN relaxation of the glass in our DFT code, 6 runs (94 atoms): 260 to 759 s each on 16 vCPUs (Intel Xeon).", "levels of the glass in our DFT code, once with HSE06 and twice with dielectric-dependent PBE0, 6 runs (94 atoms): 400 to 772 s each on 16 vCPUs (Intel Xeon).", "melt and quench of the insulator on the channel with PET-MAD, 10 runs (267 atoms): 1,070 to 1,434 s each on 16 vCPUs (AMD EPYC).", "r²SCAN relaxation of the stack in our DFT code, 10 runs (363 atoms): 288 to 901 s each on 16 vCPUs (Intel Xeon)."]}